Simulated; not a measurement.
{"title": "A matched pair for the selective deposition of HfO₂: Hf(OtBu)₄, with BuSH as the inhibitor, on W(110) and on Si₃N₄", "precursor": "Hf(OtBu)₄ [tetrakis(tert-butoxo)hafnium]", "inhibitor": "BuSH [butanethiol]", "co-reactant": "H₂O [water]", "series": ["Selective deposition: each precursor, after BuSH [butanethiol], on two surfaces. The first is bare W(110), and the second is amorphous Si₃N₄ with 4.3 NH₂ and 4.3 NH per nm²", "Selective deposition: Hf(OtBu)₄ [tetrakis(tert-butoxo)hafnium], after each inhibitor, on two surfaces. The first is bare W(110), and the second is amorphous Si₃N₄ with 4.3 NH₂ and 4.3 NH per nm²"], "method": "Plane-wave PAW DFT, on periodic slabs. Learned potentials quenched any glass and proposed the poses and paths, and r²SCAN+rVV10 refined the lowest, so it gives the structures, bond lengths and charges. The other functionals' energies are single points on those structures, with hybrids only where the slab has a gap. A lower pose or path may exist, and only a few sorts of first reaction were searched. On a layer those were up to three sorts at what is left of the surface, and one attack on the inhibitor.", "known_errors": "Such calculations failed our test of whether they predict a measured selectivity. A kinetic rule, which we fixed beforehand, turned their energies into a call of growth on one surface, on the other, or with no selectivity. It was right for 22 of 50 published cases (44%), where always saying “no selectivity” is right for 25. Of the 25 selective cases it got 6 and had 3 backwards, and it called 9 of the other 25 selective. Where all the functionals agreed it was right for 19 of 38. On 24 further cases it got 11, as does that same guess. This tests the slabs, the energies and that rule together, and says nothing of any one energy's accuracy. The simpler comparisons of rates that are given here weren't tested themselves, and neither they nor the methods' agreement should be read as a forecast of whether or where a film grows. Each surface is one small, ideal patch, which is taken to stay as it is. A rate is that of the most reactive site that was found, however scarce, so a face with few such sites can seem as reactive as one with many. Steps, grain boundaries, dirt, later reactions, the precursor's decomposition in the gas and the growth of nuclei are left out, so a ratio of first steps' rates isn't a film's selectivity. This method's transition states missed our check against measurements: r²SCAN+rVV10 put 18 of 19, mostly of small molecules on silicon and metals, lower against the gas than experiments do, and was off by 0.38 eV on average (76% of their mean size, or 3.7 decades in a rate at 250 °C), and rev-vdW-DF2 by 0.30 eV (59%). A second check judged r²SCAN+rVV10's mean errors by pass marks that we fixed beforehand. Its measurements are mostly of small molecules, and its desorptions mostly of weakly bound ones, near 200 K. The 55 free-energy barriers to desorption from metals were 22% off, mostly too high, which passes, but is no better than guessing one value for all (rev-vdW-DF2 was 30% off, mostly too low, and misses). Without Au and Ag r²SCAN+rVV10's error is 32%, which would miss. The 31 on bare oxides and graphite were 18% off, which passes (rev-vdW-DF2 was 29% off, and misses). The 20 prefactors of desorption were 1.5 decades off, mostly too high, which only just passes, but is no better than guessing one value for all. The 16 free-energy barriers to a first reaction on metals were 26% off, mostly too low, which misses (rev-vdW-DF2 was 26% off, mostly too low, and misses). The 14 free-energy barriers to a layer's decomposition on metals were 51% off, mostly too high, which misses, and is no better than guessing one value for all (rev-vdW-DF2 was 50% off, and misses). The worst was four times too high, in a perfect layer that left its fragments no free site, and 3 more layers gave no value. The 10 chances that a precursor reacts at a collision were 4.2 decades off, too high in 8, which misses, and is no better than guessing one value for all (rev-vdW-DF2 was 4.0 decades off, too high in 8, and misses). About half of those references are our estimates from the dose that saturates a face, whereas the calculation is for its best site. The 12 chances that H₂ or CH₄ reacts at a collision with a metal were 1.6 decades off, too high in 12, which passes (rev-vdW-DF2 was 1.0 decades off, too high in 10, and passes). The 43 full layers' densities were 27% off, which misses. On metals the outcome was right for 42 of 43 molecules that react on heating, and 18 of 27 that leave whole, which misses. Another 5 of its slowest cases hadn't ended. No rate was checked for a precursor of Mo, Ru or Hf, on a native oxide, or for any precursor on a layer. The Si₃N₄ slab isn't in its lowest form. The values here count from the slab as it was prepared, unless they say otherwise.", "definitions": "Energies are electronic ones, in eV, with no zero-point term. A binding energy, a top and a reaction energy count from the surface and the molecule apart, and are negative where they lie lower. A reaction's top is its highest saddle, or what stands in for one, and its products may lie higher still. Its barrier is that top above the whole molecule's bound state, as it's given. No barrier was searched between that state and the gas or a path's start, so the desorption barrier is taken as the binding's size. A reaction's values are those of the site where its path was followed, and its product may lie lower at another. A table of the fastest reaction's rates takes each method's own fastest at each temperature. But on a layer each reaction's way in from the gas was followed too, and gives the top where it's the harder step. A layer's loss counts from the intact layer, with any co-reactant apart. It's that of one of the better-held molecules, so a weaker one may go sooner, and the last ones later. A method that has no value for it is given r²SCAN+rVV10's in the fates. Those and the uptakes are a freshly dosed layer's, before any co-reactant. A star marks what is bound to the surface, and ·H a molecule or ligand that has taken up a hydrogen.", "rates": {"about": "Rates are by transition-state theory, from each named method's energies on r²SCAN+rVV10's structures, with a value for each temperature. The spread is the range of the methods' logarithms. rev-vdW-DF2 and optB88-vdW are close kin, so their agreement shows little. Gases are ideal, with their translation, rigid rotation, symmetry number and spin. Calculated vibrations are r²SCAN+rVV10's harmonic ones, of the whole molecule and of the surface's light atoms that it engages. A small imaginary one counts as real, and any under 50 cm⁻¹ is raised to that. Estimated vibrations come from a rule of ours, which turns a gas's rigid motions into soft vibrations and is fitted to calculated ones, so their prefactors are only typical ones. On 919 calculated states, most of them outside that fit, it misses the free energy's thermal part by 12% on average (about 13-fold in a rate at 280 °C), and by far more with bulky ligands, so it's shifted to match a like calculated state where there is one. For a bulky precursor that is bonded or reacting on an insulator's layer, that shift instead comes from fits of ours to how tightly its structure is held, made on about 4,000 calculated states. With each face left out in turn, they miss those states' thermal part by 5% on average (about threefold in a rate at 250 °C). They're less sure in the most crowded states, and at a top that is no saddle. On a conductor's layer the same fits are used, and are less sure, since they were made on insulators. They're corrected there by half of their mean miss on the clean face, for that precursor or else for others. Every site is taken to cover 0.2 nm², to match the calculated one, to ignore its neighbours and to trap each molecule that strikes it while it's empty. Desorption follows from that by detailed balance. “At once” marks a constant over kT/h, about 10¹³ s⁻¹, where this theory fails and no spread is given. A reaction's rate is how fast an unreacted site is converted for good, if that were its only reaction. A product can fall back until its by-product leaves, or until a further step uses it up, which is assumed to take a second. Only the time that a site spends unreacted is counted, so a rate can exceed that step's. A reaction with no barrier, whose product lies below the bound molecule, is taken straight from the gas, with no wait as that molecule, so its rate is an upper limit. A layer's group that leaves as a molecule counts as lost only once it's in the gas. An H atom that splits off an arriving molecule on a metal is assumed not to return. The rate includes the wait for a molecule, so it can't exceed the collisions, and methods that all reach that limit may still differ on the barrier. Tunnelling, other conformers and a weakly bound molecule's free gliding are left out, so the spread isn't the whole error. These are single steps on an ideal face, and not rates of growth.", "celsius": [150, 250, 350], "pressures_Pa": {"precursor": 10, "inhibitor": 100, "co-reactant": 100}}, "surfaces": {"W(110)": {"is": "bare W(110)", "work_function_eV": {"r²SCAN+rVV10": 4.99}}, "Si₃N₄": {"is": "amorphous Si₃N₄ with 4.3 NH₂ and 4.3 NH per nm²", "note": "This is one patch of 1.2 nm² of one glass, whose sites differ from each other and from other patches'. Its top has tetrahedra that share an edge, which may be unusually reactive.", "slab's_band_edges_from_the_vacuum_eV": {"r²SCAN+rVV10": {"highest_filled": -4.53, "lowest_empty": -0.76}, "HSE06-D3(BJ)": {"highest_filled": -5.15, "lowest_empty": -0.75}}}}, "precursor_on_the_clean_surfaces": {"W(110)": {"cell": "1.48 nm², 84 atoms before the gas, 3×3 k-points and 540 eV", "whole_molecule": {"held_by": "4 bonds between its Hf and the face's W and 3 bonds between its O and the face's W", "shortest_distances_Å": {"its Hf to the face's W": 2.77, "its O to the face's W": 2.11}, "its_most_stretched_bond": "Hf–O, by 15%", "bader_charge_of_the_bound_molecule_e": -0.73, "binding_energy_eV": {"r²SCAN+rVV10": -3.39, "rev-vdW-DF2": -2.69, "optB88-vdW": -2.88, "spread": "0.70 eV (21%)"}, "vibrations": "calculated", "desorption": {"log10_prefactor_per_second_at_250_C": 24.3, "log10_rate_constant_per_second": {"r²SCAN+rVV10": [-16.8, -8.9, -3.6], "rev-vdW-DF2": [-8.4, -2.1, 2.1], "optB88-vdW": [-10.8, -4.0, 0.5], "spread": [8.4, 6.8, 5.7]}}}, "fastest_reaction_by_r²SCAN+rVV10_at_250_C": {"equation": "Hf(OtBu)₄ → C₁₆H₃₅HfO₄* + H*, by C–H scission", "sort": "scission of one of its C–H bonds", "lengths_at_its_top_Å": {"C–H, parting": 1.47}, "bader_charge_of_the_gas's_atoms_at_its_end_e": -1.64, "reaction_energy_eV": {"r²SCAN+rVV10": -4.15, "rev-vdW-DF2": -3.29, "optB88-vdW": -3.38, "spread": "0.86 eV (21%)"}, "vibrations": "calculated", "log10_prefactor_per_second_at_250_C": 13.2}, "other_reactions": [{"equation": "Hf(OtBu)₄ → Hf(OtBu)₃* + OtBu*", "doubts": ["Some of these results are doubtful; see the notes after them."], "r²SCAN+rVV10": {"reaction_energy_eV": -3.65}, "notes_on_the_results": {"doubts": ["At 250 °C its product mostly falls back.", "On its path the molecule comes near its periodic image, so the values include that contact.", "Its reaction energy is that of a lower form of the product, to which no way was calculated."]}}]}, "Si₃N₄": {"cell": "2.33 nm², 210 atoms before the gas, 1×1 k-points and 540 eV", "whole_molecule": {"held_by": "2 bonds between its Hf and the face's N and 1 hydrogen bond between its O and the face's H", "shortest_distances_Å": {"its Hf to the face's N": 2.39, "its O to the face's H": 1.94}, "its_most_stretched_bond": "Hf–O, by 8%", "bader_charge_of_the_bound_molecule_e": -0.11, "binding_energy_eV": {"r²SCAN+rVV10": -1.5, "rev-vdW-DF2": -1.13, "optB88-vdW": -1.64, "HSE06-D3(BJ)": -1.54, "ωB97M-V": -1.7, "spread": "0.57 eV (38%)"}, "vibrations": "calculated", "desorption": {"log10_prefactor_per_second_at_250_C": 24.1, "log10_rate_constant_per_second": {"r²SCAN+rVV10": [7.4, 10.6, 12.7], "rev-vdW-DF2": [11.8, "at once", "at once"], "optB88-vdW": [5.6, 9.2, 11.6], "HSE06-D3(BJ)": [6.9, 10.2, 12.4], "ωB97M-V": [5.0, 8.6, 11.1], "spread": [6.8, null, null]}}}, "fastest_reaction_by_r²SCAN+rVV10_at_250_C": {"equation": "N–H* + Hf(OtBu)₄ → N–Hf(OtBu)₃* + tBuOH", "sort": "exchange of its OtBu with the face's N–H", "lengths_at_its_top_Å": {"N–H, parting": 1.28, "H–O, forming": 1.25, "Hf–N, forming": 2.27}, "reaction_energy_with_the_by_product_in_the_gas_eV": {"r²SCAN+rVV10": -0.61, "rev-vdW-DF2": -0.39, "optB88-vdW": -0.69, "HSE06-D3(BJ)": -0.77, "ωB97M-V": -0.72, "spread": "0.38 eV (62%)"}, "desorption_barrier_of_the_by_product_eV": {"r²SCAN+rVV10": 0.7, "rev-vdW-DF2": 0.57, "optB88-vdW": 0.77, "HSE06-D3(BJ)": 0.62, "ωB97M-V": 0.8, "spread": "0.23 eV (33%)"}, "vibrations": "calculated", "log10_prefactor_per_second_at_250_C": 13.2}}}, "inhibitor_on_the_clean_surfaces": {"W(110)": {"cell": "1.13 nm², 64 atoms before the gas, 3×3 k-points and 510 eV", "whole_molecule": {"held_by": "2 bonds between its S and the face's W", "shortest_distances_Å": {"its S to the face's W": 2.42}, "bader_charge_of_the_bound_molecule_e": -0.22, "binding_energy_eV": {"r²SCAN+rVV10": -2.16, "rev-vdW-DF2": -1.87, "optB88-vdW": -1.83, "spread": "0.33 eV (15%)"}, "vibrations": "calculated", "desorption": {"log10_prefactor_per_second_at_250_C": 18.3, "log10_rate_constant_per_second": {"r²SCAN+rVV10": [-6.5, -1.8, 1.4], "rev-vdW-DF2": [-3.0, 1.1, 3.8], "optB88-vdW": [-2.5, 1.5, 4.2], "spread": [4.0, 3.3, 2.8]}}}, "fastest_reaction_by_r²SCAN+rVV10_at_250_C": {"equation": "BuSH → SBu* + H*, by S–H scission", "doubts": ["Some of these results are doubtful; see the notes after them."], "sort": "scission of its S–H bond", "bader_charge_of_the_gas's_atoms_at_its_end_e": -1.09, "vibrations": "calculated", "notes_on_the_results": {"doubts": ["No barrier was found on the path to its product, so its rate is an upper limit."]}}, "other_reactions": [{"equation": "BuSH → C₄H₉* + S* + H*, in which further bonds part too", "doubts": ["Some of these results are doubtful; see the notes after them."], "notes_on_the_results": {"doubts": ["Bonds other than its own changed too, and the energies include that.", "A path with a saddle 0.62 eV lower was passed over, for its poorer product or its other stages.", "Its reaction energy is that of a lower form of the product, to which no way was calculated."]}}]}, "Si₃N₄": {"cell": "1.16 nm², 105 atoms before the gas, 1×1 k-points and 510 eV", "whole_molecule": {"held_by": "1 hydrogen bond between its H and the face's N and 1 hydrogen bond between its S and the face's H", "shortest_distances_Å": {"its H to the face's N": 2.03, "its S to the face's H": 2.5}, "bader_charge_of_the_bound_molecule_e": -0.04, "binding_energy_eV": {"r²SCAN+rVV10": -0.77, "rev-vdW-DF2": -0.71, "optB88-vdW": -0.87, "HSE06-D3(BJ)": -0.88, "ωB97M-V": -0.77, "spread": "0.17 eV (22%)"}, "vibrations": "calculated", "desorption": {"log10_prefactor_per_second_at_250_C": 17.4, "log10_rate_constant_per_second": {"r²SCAN+rVV10": [9.4, 10.9, 11.9], "rev-vdW-DF2": [10.1, 11.5, 12.4], "optB88-vdW": [8.2, 9.9, 11.1], "HSE06-D3(BJ)": [8.0, 9.8, 11.0], "ωB97M-V": [9.4, 10.9, 11.9], "spread": [2.1, 1.7, 1.4]}}}, "fastest_reaction_by_r²SCAN+rVV10_at_250_C": {"equation": "NH₂* + BuSH → SBu* + NH₃", "sort": "condensation of its S–H with the face's N–H group", "lengths_at_its_top_Å": {"S–H, parting": 2.42, "H–N, forming": 1.02, "Si–S, forming": 2.84}, "reaction_energy_with_the_by_product_in_the_gas_eV": {"r²SCAN+rVV10": -0.19, "rev-vdW-DF2": -0.22, "optB88-vdW": -0.29, "HSE06-D3(BJ)": -0.34, "ωB97M-V": -0.2, "spread": "0.15 eV (79%)"}, "the_same_with_the_product_settled_to_a_lower_form_which_the_rates_do_not_use_eV": {"r²SCAN+rVV10": -0.32, "rev-vdW-DF2": -0.33, "optB88-vdW": -0.42, "HSE06-D3(BJ)": -0.46, "ωB97M-V": -0.36, "spread": "0.14 eV (44%)"}, "desorption_barrier_of_the_by_product_eV": {"r²SCAN+rVV10": 0.54, "rev-vdW-DF2": 0.51, "optB88-vdW": 0.57, "HSE06-D3(BJ)": 0.56, "ωB97M-V": 0.55, "spread": "0.06 eV (11%)"}, "vibrations": "calculated", "log10_prefactor_per_second_at_250_C": 11.6}, "other_reactions": [{"equation": "BuSH → SBu* + H*, by S–H scission, opening one of the face's Si–N bonds", "notes_on_the_results": {"doubts": ["At 250 °C its product mostly falls back."]}}]}}, "inhibitor_layers": {"W(110)": {"form": "a layer of C₄H₉S from BuSH, held by S–W bonds (BuSH → C₄H₉S* + ½ H₂)", "molecules_in_the_cell": 9, "molecules_per_nm2": 6.1, "height_Å": 8.1, "bonds_to_the_face": {"S–W": {"for_each_molecule": 2.9, "mean_Å": 2.48}}, "share_of_the_face_hidden_from_above": 0.99, "widest_opening_from_above_Å": 0.4, "widest_opening_with_one_missing_Å": 3.0, "energy_of_adding_the_first_eV": {"r²SCAN+rVV10": -2.84, "rev-vdW-DF2": -2.58, "optB88-vdW": -2.56, "spread": "0.28 eV (10%)"}, "loss_by_heat": {"equation": "C₄H₉S* → C₄H₉* + S*", "doubts": ["Some of these results are doubtful; see the notes after them."], "vibrations": "calculated and estimated", "notes_on_the_results": {"doubts": ["By r²SCAN+rVV10 at 250 °C its product mostly falls back, so its rate of crossing is an upper limit on its decomposing by this path.", "In C₄H₉S* → C₄H₉* + S* nothing was followed to the gas. Its products were reached by no joined path, and may still lie far above their lowest places. So the molecule may decompose nearly as fast as it crosses that top.", "Its reaction energy is that of a lower form of the product, to which no way was calculated.", "The layer is crowded, in that its weakest molecule gains 0.6 eV less than a lone one in r²SCAN+rVV10. Any one molecule's loss can relieve that, so a fast loss may only thin the layer."]}}, "loss_by_H₂O": {"equation": "C₄H₉S* + H₂O → BuSH + OH*", "doubts": ["Some of these results are doubtful; see the notes after them."], "note": "In r²SCAN+rVV10 its top is crossed far faster than this, and the rate is set by the escape of what leaves.", "vibrations": "calculated", "notes_on_the_results": {"doubts": ["This is of H₂O's binding. The face has rearranged under the bound molecule, in that 1 of its W–S bonds parted. The binding includes that, and no barrier to it was searched for.", "The layer is crowded, in that its weakest molecule gains 0.6 eV less than a lone one in r²SCAN+rVV10. Any one molecule's loss can relieve that, so a fast loss may only thin the layer."]}}}, "Si₃N₄": {"height_Å": 4.0, "bonds_to_the_face": {"S–Si": {"for_each_molecule": 1.0, "mean_Å": 2.16}}, "share_of_the_face_hidden_from_above": 0.75, "widest_opening_with_one_missing_Å": 5.9, "face's_protons_left_in_the_cell": {"N–H": 9}, "energy_of_adding_the_first_eV": {"r²SCAN+rVV10": -0.42, "rev-vdW-DF2": -0.42, "optB88-vdW": -0.54, "HSE06-D3(BJ)": -0.61, "ωB97M-V": -0.45, "spread": "0.19 eV (45%)"}, "notes_on_the_results": {"doubts": ["By r²SCAN+rVV10 this form wouldn't be taken up in 100 s at 100 Pa and then stay for a second, between 100 and 300 °C, so the layer may not form."]}}}, "precursor_on_a_full_layer": {"W(110)": {"note": "These take the layer as given, though r²SCAN+rVV10 doesn't show it to stay at 150 or 250 or 350 °C.", "cell": "1.48 nm², with 210 atoms in the slab and its layer, 2×2 k-points and a cutoff of 540 eV", "whole_molecule": {"held_by": "no bond or hydrogen bond, going by distances", "shortest_distances_Å": {"its H to an inhibitor's H": 2.3}, "height_of_its_Hf_above_the_undisturbed_layer's_highest_heavy_atom_Å": 4.4, "bader_charge_of_the_bound_molecule_e": 0.01, "binding_energy_eV": {"r²SCAN+rVV10": -0.61, "rev-vdW-DF2": -0.55, "optB88-vdW": -0.92, "spread": "0.37 eV (61%)"}, "vibrations": "estimated", "desorption": {"log10_rate_constant_per_second": {"r²SCAN+rVV10": ["at once", "at once", "at once"], "rev-vdW-DF2": ["at once", "at once", "at once"], "optB88-vdW": [11.2, "at once", "at once"]}}}}, "Si₃N₄": "It wasn't calculated, since this layer isn't shown to stay at any of these temperatures, by any of the methods."}, "precursor_on_a_layer_with_one_molecule_missing": {"W(110)": {"note": "These take the layer as given, though r²SCAN+rVV10 doesn't show it to stay at 150 or 250 or 350 °C.", "cell": "1.48 nm², with 196 atoms in the slab and its layer, 2×2 k-points and a cutoff of 540 eV", "whole_molecule": {"held_by": "no bond or hydrogen bond, going by distances", "shortest_distances_Å": {"its C to an inhibitor's H": 2.71}, "height_of_its_Hf_above_the_undisturbed_layer's_highest_heavy_atom_Å": 3.7, "bader_charge_of_the_bound_molecule_e": 0.01, "binding_energy_eV": {"r²SCAN+rVV10": -0.94, "rev-vdW-DF2": -0.87, "optB88-vdW": -1.34, "spread": "0.47 eV (50%)"}, "vibrations": "estimated", "desorption": {"log10_prefactor_per_second_at_250_C": 20.8, "log10_rate_constant_per_second": {"r²SCAN+rVV10": [11.0, 12.9, "at once"], "rev-vdW-DF2": [11.8, "at once", "at once"], "optB88-vdW": [6.2, 9.0, 10.9], "spread": [5.6, null, null]}}}, "fastest_reaction_by_r²SCAN+rVV10_at_250_C": {"equation": "Hf(OtBu)₄ → C₁₆H₃₅HfO₄* + H*, by C–H scission", "doubts": ["Some of these results are doubtful; see the notes after them."], "sort": "scission of one of its C–H bonds", "lengths_at_its_top_Å": {"C–H, parting": 1.81}, "reaction_energy_eV": {"r²SCAN+rVV10": 1.18, "rev-vdW-DF2": 1.6, "optB88-vdW": 0.87, "spread": "0.73 eV (62%)"}, "vibrations": "estimated", "log10_prefactor_per_second_at_250_C": 8.6, "notes_on_the_results": {"doubts": ["By r²SCAN+rVV10 at 250 °C its H could return within a second, so its rate holds only if that H is carried off.", "The search met a form of the layer that lies 0.20 eV below the one that it was given, and its energies count from that."]}}, "notes_on_the_results": {"doubts": ["The search met a form of the layer that lies 0.20 eV below the one that it was given, and its energies count from that."]}}, "Si₃N₄": "It wasn't calculated, since this layer isn't shown to stay at any of these temperatures, by any of the methods."}, "comparison": {"about": "These are calculated steps on ideal slabs, and no forecast of whether or where a film grows, even where the methods agree. A rule that we built on such steps called 22 of 50 published cases of selective deposition rightly (44%), where always saying “no selectivity” gets 25. What follows comes from the same states as the rates above. The precursor's uptake is how often an empty site gains it for at least a second. Where the bound molecule stays that long, every collision is assumed to count, less any that a calculated saddle before that state turns back. Otherwise it's the collisions times the chance of its likeliest reaction that leaves its central atom there. It has a range where a product can fall back or carry that atom off, or where the whole molecule, if it ignored its neighbours, would fill most sites but leaves within a second, as the further step that uses that state up takes a second or no time. Where r²SCAN+rVV10 has a by-product leave within that second, its calculated exit is the further step, and gives no range. By our own criterion the inhibitor stays where a lone molecule takes the layer's form within 100 s at 100 Pa, and then can't return to the gas within a second. A form that loses an H to a metal, or an acidic one to a bare metallic nitride's N or a metal's adsorbed O (whose hop to the metal is assumed), stays instead unless it's over 0.2 eV uphill in free energy, with that H adsorbed or gone as H₂ at 0.1 Pa, and always where we lack the H's energy. The layer is then taken to be complete, unless heat removes one of its molecules, or takes one over the top of a scission on a metal (other than a β hydrogen's), within a second, which may only thin it, and the precursor then has no rate. Nor has it where a form that wouldn't last crosses such a top, or loses one of two fragments other than H, sooner than it returns to the gas. Otherwise, where no form stays the surface is taken to be clean, though a few molecules may still break there, and where only another form does, whose layer wasn't calculated, the precursor has no rate. A layer is full by our own cut-off on what a further molecule gains, and a missing molecule's site is as it was before the inhibitor came. Further bonds, cross-links and reactions of a molecule's leftover ligands are left out, and only a few sorts of loss were searched. A form that has given off a by-product is assumed not to return, though on a hydroxylated oxide it might, by taking a neighbouring OH's proton.", "the_inhibitor's_fate": {"W(110)": {"r²SCAN+rVV10": ["thins or decomposes", "thins or decomposes", "thins or decomposes"], "rev-vdW-DF2": ["thins or decomposes", "thins or decomposes", "thins or decomposes"], "optB88-vdW": ["thins or decomposes", "thins or decomposes", "thins or decomposes"]}, "Si₃N₄": {"r²SCAN+rVV10": ["reacts too slowly to stay", "reacts too slowly to stay", "reacts too slowly to stay"], "rev-vdW-DF2": ["reacts too slowly to stay", "reacts too slowly to stay", "reacts too slowly to stay"], "optB88-vdW": ["reacts too slowly to stay", "reacts too slowly to stay", "reacts too slowly to stay"], "HSE06-D3(BJ)": ["reacts too slowly to stay", "reacts too slowly to stay", "reacts too slowly to stay"], "ωB97M-V": ["reacts too slowly to stay", "reacts too slowly to stay", "reacts too slowly to stay"]}}, "log10_of_the_precursor's_uptake_on_W(110)_over_that_on_Si₃N₄": {"without the inhibitor": {"r²SCAN+rVV10": [0.0, 1.4, 2.8], "rev-vdW-DF2": [3.1, 4.6, 5.6], "optB88-vdW": [0.0, 0.3, 1.7], "spread": [3.1, 4.3, 3.9]}}, "at_250_C": {"without the inhibitor": "By r²SCAN+rVV10, on W(110) the precursor binds by 3.4 eV and stays, and is assumed to be taken up at every collision, which is an upper limit, as any barrier on its way in is left out. On Si₃N₄ the precursor is taken up by reacting (N–H* + Hf(OtBu)₄ → N–Hf(OtBu)₃* + tBuOH), at about 10^3 s⁻¹. Its calculated uptake is at least tenfold faster on W(110) by r²SCAN+rVV10 and rev-vdW-DF2, but within tenfold on the two by optB88-vdW. It's over 1 s⁻¹ on both by r²SCAN+rVV10 and optB88-vdW."}}, "run_times": {"about": "Measured hours of all the calculations that this pair draws on, most of which other records share. A card is a GPU.", "programs": ["dft", "dft", "PET-MAD-S 1.6.0", "dft-python", "simple-dftd3 1.7"], "r²SCAN+rVV10": {"core_hours": 2722.96}, "rev-vdW-DF2": {"core_hours": 270.96}, "optB88-vdW": {"core_hours": 276.8}, "HSE06-D3(BJ)": {"core_hours": 0.27, "card_hours": 0.1}, "ωB97M-V": {"core_hours": 0.7, "card_hours": 0.24}, "searches, and other runs": {"core_hours": 885.03, "card_hours": 0.23}}}